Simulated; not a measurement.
{"material": "amorphous Zr₈₃Hf₁₀Al₇ oxide", "family": "amorphous high-κ oxides", "design": {"base": "Zr", "second": "Hf", "second_percent": 10, "third": "Al", "third_percent": 7, "fourth": null, "fourth_percent": 0, "nitrogen": 0}, "nominal_atomic_percent": {"Al": 2.36, "Hf": 3.37, "O": 66.27, "Zr": 27.99}, "method": "One cell of this glass, which learned potentials quenched from the melt and DFT then relaxed. One cell's values scatter about the glass's. Springs kept the hot anions from pairing. So fast a quench leaves more disorder than a real glass has, and the composition may really crystallise or unmix. VASP then calculated the cells in r²SCAN+rVV10 at one k-point, without spin. A learned potential proposes how the ions follow a strain or a field, and directions in which it slides are pinned. That can leave one cell's modulus a fifth too high. The moduli are Voigt's averages, an upper bound. Neighbours are counted within 1.32 times the cation's usual distance to its three nearest anions, and their means are over the cations. The mean bond length averages each kind of bond's median. The formation energy is from the elements' crystals and molecules, with no correction. The electrons' responses are plain r²SCAN's. The spectrum is of independent electrons on a finer mesh, with the empty bands raised by HSE06's shift. Tauc's line is fitted where α is 30,000 to 200,000 per cm, and no gap is given where it ends well below the cells' lowest transitions. The index is at 633 nm, from ε∞ in a finite field, with that spectrum's dispersion.", "check_against_measurements": {"summary": "Against measurements on dense films and bulk glasses of oxides and oxynitrides, this method's mean error, and its root-mean-square error in a change, were: density 1% low and 5% (45 cases); Young's modulus 18% low and 21% (29 cases); index 1% high and 3% (34 cases); dielectric constant κ 3% low and 37% (76 cases); Tauc gap 13% low and 23% (31 cases, and 1 with no value). Over amorphous materials of all sorts, they were 1% high and 2% for 50 bond lengths, and 1% high and 13% for 53 coordination numbers. No formation energy or thermal conductivity was compared.", "properties": {"density": {"bar": "met", "least_change_taken_as_resolved": "12%"}, "Young's modulus": {"bar": "missed, with an error in a change of 21% (23% among films), against a bar of 11% and 64% for predicting no change", "least_change_taken_as_resolved": "26%"}, "refractive index": {"bar": "missed, with an error in a change of 4.1% among films, against a bar of 3.5% and 19% for predicting no change", "least_change_taken_as_resolved": "7%"}, "dielectric constant κ": {"bar": "missed, with an error in a change of 37% (45% among films), against a bar of 15% and 90% for predicting no change", "least_change_taken_as_resolved": "57%"}, "Tauc gap": {"bar": "missed, with an error in a change of 23%, against a bar of 9% and 39% for predicting no change", "least_change_taken_as_resolved": "26%"}, "mean bond length": {"bar": "missed, with an error in a change of 2.7% among films, against a bar of 2% and 22% for predicting no change", "least_change_taken_as_resolved": "4%"}, "mean coordination number": {"bar": "missed, with an error in a change of 13% (15% among films), against a bar of 10% and 69% for predicting no change", "least_change_taken_as_resolved": "17%"}}}, "known_limit": "In the comparison with measurements, five of nine films with much La or Zr had a calculated κ of 1.6 to 1.8 times the measured one, though two of LaLuO₃ had a third too little. So a rise in κ that comes from adding either may not be real.", "atoms_in_the_cell": {"Al": 2, "Hf": 3, "O": 65, "Zr": 28}, "density_g_per_cm3": 5.376, "youngs_modulus_gpa": 116.879, "mean_coordination": 6.091, "mean_bond_length_angstrom": 2.106, "formation_energy_ev_per_atom": -3.609, "static_dielectric_constant": 17.842, "refractive_index": 2.093, "tauc_gap_ev": 5.095, "bulk_modulus_gpa": 113.632, "shear_modulus_gpa": 43.987, "electronic_dielectric_constant": 4.237, "hse06_gap_between_levels_at_gamma_ev": 5.171, "failures": [], "structure_from_the_learned_potential": {"cubic_cell_side_angstrom": 10.889, "positions_angstrom": {"Al": [[10.651, 1.542, 7.702], [0.04, 6.265, 9.962]], "Hf": [[10.049, 5.256, 4.551], [8.126, 5.038, 7.754], [4.011, 10.052, 8.609]], "O": [[10.579, 0.914, 2.39], [8.584, 0.173, 5.104], [2.19, 1.6, 1.332], [7.859, 2.184, 3.625], [10.304, 2.139, 9.309], [2.759, 6.974, 2.925], [7.801, 3.368, 8.884], [2.409, 9.472, 4.423], [9.341, 10.369, 9.589], [7.771, 4.013, 0.772], [2.854, 3.222, 9.619], [8.69, 1.557, 0.619], [5.883, 9.774, 5.507], [0.108, 8.003, 9.526], [5.752, 7.251, 5.619], [10.274, 3.373, 3.693], [0.648, 10.882, 10.757], [0.889, 5.183, 3.031], [0.09, 9.199, 2.061], [5.594, 9.883, 0.334], [2.903, 0.954, 6.039], [3.679, 8.529, 10.031], [6.341, 0.308, 2.418], [5.532, 1.972, 4.875], [3.568, 9.254, 6.735], [10.16, 2.384, 6.278], [1.482, 1.663, 8.129], [0.677, 8.222, 6.702], [4.627, 1.177, 8.169], [1.111, 5.429, 5.617], [3.698, 0.57, 3.086], [6.07, 7.15, 1.238], [10.227, 7.208, 3.874], [8.809, 8.573, 6.281], [1.858, 7.406, 0.524], [3.286, 6.757, 5.614], [7.024, 0.828, 9.192], [9.44, 5.492, 6.422], [8.217, 9.388, 0.751], [6.802, 4.245, 6.353], [1.933, 9.796, 8.432], [1.398, 1.659, 3.994], [1.456, 5.703, 8.99], [4.911, 4.967, 4.54], [10.663, 10.741, 7.194], [5.595, 4.479, 10.118], [8.143, 8.366, 8.644], [5.489, 1.924, 0.327], [3.954, 5.725, 0.639], [9.564, 5.256, 9.323], [5.847, 3.71, 2.419], [6.651, 6.378, 7.785], [8.148, 5.115, 3.919], [10.479, 6.151, 0.765], [4.834, 8.706, 2.921], [4.7, 3.855, 7.984], [3.714, 6.259, 7.984], [3.184, 0.324, 10.19], [3.121, 3.666, 5.852], [0.159, 10.421, 4.622], [5.862, 9.327, 8.334], [0.315, 3.305, 0.497], [7.856, 9.2, 3.515], [2.909, 3.587, 3.1], [2.771, 9.669, 1.414]], "Zr": [[1.764, 9.196, 10.379], [1.419, 1.863, 10.271], [6.728, 0.36, 4.444], [9.801, 10.684, 0.802], [10.018, 1.522, 4.52], [5.056, 5.496, 6.549], [3.819, 7.726, 1.274], [1.004, 3.068, 2.436], [9.309, 3.489, 10.42], [1.547, 10.685, 2.892], [3.197, 2.453, 7.493], [4.197, 0.436, 1.088], [1.677, 10.121, 6.309], [6.863, 8.304, 6.924], [7.307, 9.899, 9.78], [2.701, 5.318, 4.204], [5.94, 2.472, 9.226], [6.683, 3.892, 4.359], [7.118, 2.164, 1.686], [5.999, 5.134, 1.012], [3.494, 2.082, 4.413], [1.778, 6.59, 7.094], [0.625, 7.075, 2.117], [6.639, 9.011, 1.956], [3.609, 5.063, 9.6], [9.553, 9.038, 4.512], [4.227, 8.545, 4.894], [9.977, 9.063, 8.13]]}}, "structure_relaxed_by_dft": {"cubic_cell_side_angstrom": 10.892, "positions_angstrom": {"Al": [[10.648, 1.544, 7.7], [0.036, 6.257, 9.961]], "Hf": [[10.056, 5.258, 4.549], [8.124, 5.035, 7.758], [4.012, 10.065, 8.596]], "O": [[10.58, 0.937, 2.393], [8.598, 0.17, 5.107], [2.185, 1.593, 1.336], [7.869, 2.184, 3.638], [10.307, 2.111, 9.316], [2.779, 6.978, 2.919], [7.802, 3.356, 8.883], [2.415, 9.492, 4.412], [9.337, 10.343, 9.602], [7.765, 3.998, 0.77], [2.857, 3.208, 9.628], [8.69, 1.553, 0.61], [5.896, 9.769, 5.506], [0.125, 7.985, 9.495], [5.739, 7.247, 5.631], [10.279, 3.385, 3.689], [0.649, 10.876, 10.772], [0.89, 5.192, 3.024], [0.081, 9.218, 2.082], [5.58, 9.847, 0.362], [2.892, 0.977, 6.033], [3.675, 8.537, 10.019], [6.363, 0.298, 2.438], [5.532, 1.98, 4.881], [3.572, 9.275, 6.729], [10.162, 2.397, 6.279], [1.478, 1.664, 8.127], [0.669, 8.237, 6.668], [4.61, 1.18, 8.169], [1.104, 5.435, 5.612], [3.712, 0.586, 3.085], [6.088, 7.143, 1.265], [10.255, 7.212, 3.893], [8.809, 8.585, 6.287], [1.866, 7.426, 0.528], [3.271, 6.766, 5.617], [7.004, 0.797, 9.188], [9.432, 5.512, 6.418], [8.215, 9.397, 0.766], [6.803, 4.236, 6.36], [1.926, 9.805, 8.421], [1.408, 1.685, 3.988], [1.453, 5.692, 8.994], [4.922, 4.978, 4.526], [10.658, 10.749, 7.198], [5.586, 4.452, 10.14], [8.14, 8.347, 8.654], [5.503, 1.892, 0.326], [3.968, 5.755, 0.621], [9.564, 5.245, 9.326], [5.849, 3.679, 2.424], [6.645, 6.368, 7.792], [8.148, 5.124, 3.919], [10.485, 6.182, 0.765], [4.84, 8.728, 2.928], [4.7, 3.855, 7.994], [3.705, 6.255, 7.978], [3.176, 0.309, 10.189], [3.135, 3.695, 5.848], [0.174, 10.455, 4.631], [5.855, 9.32, 8.344], [0.311, 3.313, 0.487], [7.878, 9.175, 3.538], [2.914, 3.601, 3.088], [2.775, 9.676, 1.413]], "Zr": [[1.76, 9.196, 10.365], [1.419, 1.856, 10.266], [6.734, 0.369, 4.464], [9.803, 10.684, 0.819], [10.017, 1.533, 4.514], [5.05, 5.492, 6.548], [3.836, 7.763, 1.251], [1.004, 3.078, 2.426], [9.306, 3.468, 10.422], [1.555, 10.705, 2.89], [3.191, 2.467, 7.489], [4.195, 0.424, 1.091], [1.673, 10.138, 6.305], [6.865, 8.298, 6.932], [7.305, 9.881, 9.795], [2.703, 5.329, 4.198], [5.943, 2.464, 9.232], [6.689, 3.893, 4.366], [7.12, 2.153, 1.693], [5.996, 5.129, 1.031], [3.497, 2.103, 4.405], [1.761, 6.594, 7.098], [0.637, 7.083, 2.128], [6.657, 8.993, 1.988], [3.612, 5.058, 9.6], [9.583, 9.045, 4.524], [4.227, 8.546, 4.894], [9.974, 9.064, 8.121]]}}, "run_times": ["melt and quench on the learned potential PET-MAD-S 1.6 (with VASP's single points, to correct its pressure), 6 runs (98 to 101 atoms): 5,197 to 9,145 s each on 4 vCPUs (AMD EPYC).", "r²SCAN+rVV10 relaxation in VASP, 6 runs (98 to 101 atoms): 273 to 505 s each on 16 vCPUs (AMD EPYC, Intel Xeon).", "r²SCAN response to a field in VASP, 4 runs (98 to 101 atoms): 923 to 2,390 s each on 16 vCPUs (AMD EPYC, Intel Xeon).", "r²SCAN+rVV10 force constants in VASP, 4 runs (98 to 101 atoms): 450 to 669 s each on 16 vCPUs (AMD EPYC).", "r²SCAN+rVV10 elastic constants in VASP, 6 runs (98 to 101 atoms): 580 to 1,474 s each on 16 vCPUs (AMD EPYC, Intel Xeon).", "HSE06 levels in VASP, 4 runs (98 to 101 atoms): 183 to 241 s each on 16 vCPUs (AMD EPYC, Intel Xeon).", "r²SCAN optical spectrum in VASP, 4 runs (98 to 101 atoms): 668 to 1,100 s each on 16 vCPUs (AMD EPYC)."]}